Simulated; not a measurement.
{"formula": "Pt2CuAu", "space_group": "R-3m", "property": "plasma frequency and Fermi velocity", "method": {"name": "r²SCAN", "program": "The DFT code and BoltzTraP2 26.3.1", "known_error": "In our tests on 28 metals, its plasma frequencies missed the measured ones by 13% in the median and were mostly too high, most of all in the magnets Fe and FeSn, at 1.7 and 2.6 times the measured."}, "notes": ["BoltzTraP2 interpolated the bands from 338 irreducible k-points. The sums over the Fermi surface are at 300 K, without spin–orbit coupling. The plasma frequency is Drude's, unscreened. All electrons are taken to have one mean free path λ, which isn't calculated. Correlations that make electrons heavier are left out."], "structure": {"cell": {"a": 2.771, "c": 27.074}, "sites": [["Pt", "6c", 0, 0, 0.2569], ["Cu", "3a", 0, 0, 0], ["Au", "3b", 0, 0, 0.5]], "relaxed_in": "r²SCAN", "starting_structure": "a calculated one from the Alexandria database"}, "values": {"plasma_frequency_eV": 6.96, "rms_fermi_velocity_1e5_m_per_s": 8.04, "resistivity_times_mean_free_path_1e-16_ohm_m2": 8.31, "lowest_plasma_frequency_eV": 5.6, "highest_plasma_frequency_eV": 7.55, "resistivity_times_mean_free_path_along_best_axis_1e-16_ohm_m2": 7.01, "resistivity_times_mean_free_path_along_worst_axis_1e-16_ohm_m2": 13.2}, "ground_state": {"method": "r²SCAN", "program": "dft", "energy_above_hull_meV_per_atom": 33, "magnetic_order": "none"}, "notes_on_the_results": {"notes": ["The plasma frequency is 7.55 eV in the ab plane and 5.60 along c, with a root mean square of 6.96. On their own k-mesh, these sums have 0.43 states per eV and atom at the Fermi level.", "The resistivity times λ is 7.01 × 10⁻¹⁶ Ω m² in the ab plane and 13.2 along c, with a harmonic mean of 8.31."]}, "run_times": {"this_property": ["r²SCAN single point with band energies, 3 runs (4 atoms, 784 k-points): from 10 s (bands at 140 k-points) to 16 s (bands at 320 k-points) on 4 vCPUs (AMD EPYC), summing to 41 s.", "BoltzTraP2, band interpolation and Boltzmann transport, 2 runs (4 atoms, 8 bands): 14 s (338 irreducible k-points) and 16 s (140 irreducible k-points) on 4 vCPUs (AMD EPYC).", "Together these used 4.7 vCPU-minutes."]}}